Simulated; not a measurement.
{"formula": "Ti6MnFe5", "space_group": "Cmmm", "property": "Mössbauer parameters", "of": {"nucleus": "57Fe"}, "method": {"name": "r²SCAN", "program": "dft", "known_error": "In our tests its isomer shifts missed 37 measured ones by 0.07 mm/s on average, and its splittings were typically a quarter off, but far more in FeSi, FeP and FeSe and where d orbitals are nearly degenerate."}, "notes": ["The parameters are for atoms at rest. Velocities are for the γ ray of 14.41 keV. The splitting has the sign of eQVzz, for the excited level's tabulated quadrupole moment Q of +160 mb (Stone, IAEA, INDC(NDS)-0833, 2021). A site's number counts its element's sites in the structure's order.", "The isomer shift is against α-iron, at room temperature, from the density at the nucleus by a straight line that is fitted to the measured shifts of 37 sites."], "caution": "Some of these results are doubtful; see the notes after them.", "values": {"sites": {"Fe1": {"isomer_shift_mm_per_s": -0.29, "quadrupole_splitting_mm_per_s": -0.3, "Vzz_1e21_V_per_m2": -1.81, "asymmetry": 0.07, "Vzz_axis": "along c"}, "Fe2": {"isomer_shift_mm_per_s": -0.29, "quadrupole_splitting_mm_per_s": 0.18, "Vzz_1e21_V_per_m2": 1.09, "asymmetry": 0.05, "Vzz_axis": "along c"}, "Fe3": {"isomer_shift_mm_per_s": -0.27, "quadrupole_splitting_mm_per_s": 0.03}}, "mean_isomer_shift_mm_per_s": -0.28}, "structure": {"cell": {"a": 4.158, "b": 12.472, "c": 5.882}, "sites": [["Ti", "4k", 0, 0, 0.2485], ["Ti", "8n", 0, 0.334, 0.2492], ["Mn", "2b", 0.5, 0, 0], ["Fe", "2c", 0.5, 0, 0.5], ["Fe", "4i", 0, 0.1676, 0], ["Fe", "4j", 0, 0.1669, 0.5]], "relaxed_in": "r²SCAN", "starting_structure": "a calculated one from the Alexandria database"}, "ground_state": {"method": "r²SCAN", "program": "dft", "energy_above_hull_meV_per_atom": 0, "magnetic_order": "none"}, "notes_on_the_results": {"notes": ["At Fe1, a coarser mesh of k-points changes the quadrupole splitting by 0.02 mm/s.", "At Fe2, a coarser mesh of k-points changes the quadrupole splitting by 0.03 mm/s.", "At Fe3, a coarser mesh of k-points changes the quadrupole splitting by 0.03 mm/s.", "So its gradient, in 10²¹ V/m², isn't given as a value: Vzz = +0.20 along c and η = 0.15.", "By Löwdin's projections, Fe1's d orbitals hold 7.00 electrons, and dxy + dx²−y² − (dxz + dyz)/2 − dz² is −0.02, with z along the axis of Vzz; Fe2's d orbitals hold 6.99 electrons, and dxy + dx²−y² − (dxz + dyz)/2 − dz² is +0.01, with z along the axis of Vzz; Fe3's d orbitals hold 7.01 electrons, and dxy + dx²−y² − (dxz + dyz)/2 − dz² is +0.01, with z along the axis of Vzz. These counts move charge from anions to cations, so they compare only between sites with like neighbours, and to about 0.03 electron. A positive imbalance makes Vzz more positive, but uneven p orbitals, which aren't counted, often outweigh it."]}, "run_times": {"this_property": ["r²SCAN single point with electric field gradients (12 atoms, 1,200 k-points): 27 s on 16 vCPUs (AMD EPYC).", "r²SCAN single point with electric field gradients (12 atoms, 560 k-points): 49 s on 4 vCPUs (AMD EPYC).", "r²SCAN single point (12 atoms, 560 k-points): 62 s on 4 vCPUs (AMD EPYC).", "Together these used 15 vCPU-minutes."]}}